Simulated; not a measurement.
{"formula": "SrCuScSe2S", "space_group": "Cmcm", "property": "spin–orbit splittings at the band edges", "method": {"name": "r²SCAN with spin–orbit coupling", "program": "dft", "known_error": "In our tests on 11 semiconductors with no atom heavier than tellurium, r²SCAN's split-off energies were typically 5% under the measured ones (in Carrier and Wei, arXiv:cond-mat/0403409), while its gaps are usually too narrow, and its spin splittings have had only one test against measurement (Sakano et al., arXiv:1205.3005)."}, "notes": ["The bands, and so the gap, were made self-consistent with spin–orbit coupling, with no atom moved.", "The crystal has an inversion, which with time reversal keeps every level twofold, so no band's spins are split.", "Coordinates of k are in the reciprocal axes of the conventional cell.", "The remaining notes are on the crystal's structure and ground state.", "r²SCAN puts Cu's and Ag's filled d levels too high, so such a compound's gap is typically 0.6 to 1.1 eV too narrow, and can close."], "structure": {"cell": {"a": 3.935, "b": 13.292, "c": 9.914}, "sites": [["Sr", "4c", 0, 0.2606, 0.25], ["Cu", "4c", 0, 0.5253, 0.25], ["Sc", "4a", 0, 0, 0], ["Se", "8f", 0, 0.3635, 0.5564], ["S", "4c", 0, 0.9319, 0.25]], "relaxed_in": "r²SCAN", "starting_structure": "a calculated one from the Open Quantum Materials Database"}, "values": {"r²SCAN_gap_without_the_coupling_eV": 0.97, "r²SCAN_gap_with_the_coupling_eV": 0.95, "valence_top_at": "Γ", "conduction_bottom_at": "zone-boundary point k = (0, 1, 0)", "valence_split_off_energy_eV": 0.13, "valence_spin_splitting_meV": 0, "valence_spin_splitting_coefficient_α_eV_Å": 0, "conduction_spin_splitting_meV": 0, "conduction_spin_splitting_coefficient_α_eV_Å": 0}, "ground_state": {"method": "r²SCAN", "program": "dft", "energy_above_hull_meV_per_atom": 0, "magnetic_order": "none"}, "notes_on_the_results": {"notes": ["Without the coupling, the valence edge at Γ has three levels within 215 meV. With it, the second pair of levels there lies 142 meV lower than the first, and the third 262 meV lower. That fits one threefold level which the crystal field has split, with a split-off energy of 127 meV, though the levels' orbitals weren't examined.", "Without the coupling, the conduction edge isn't a threefold level that lies clear of the other bands, so it gets no split-off energy."]}, "run_times": {"this_property": ["r²SCAN+SOC single point with band energies (12 atoms, 81 k-points, with a search for the band edges over many further k-points): 18 s on 16 vCPUs (AMD EPYC)."]}}